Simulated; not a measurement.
{"formula": "Sc2RuPdC", "space_group": "P4/mmm", "property": "relaxed structure and formation energy", "method": {"name": "r²SCAN", "program": "dft", "known_error": "On alloys and other crystals with few anions or none in our tests, it missed measured formation enthalpies by 0.05 eV per atom and volumes by 1.5% on average. Its competing phases and elements may have used any of our builds. Put on one zero, their energies agreed within 0.13 meV per atom in nine of ten, but about one magnetic run in fifty ended in another state."}, "notes": ["A learned potential took the relaxation's first steps, and DFT finished it. No distortion of lower symmetry was looked for, except any that an order of spins or orbitals brings, so the crystal may be unstable against one.", "The hull is built from a list of measured and predicted phases of these elements, in the same method. Most of those were relaxed by a learned potential and then loosely by DFT, which in a few left the potential's cell as it was.", "In our tests the cohesive energies of 22 transition metals missed by 0.4 eV per atom on average, and a compound carries its elements' errors in proportion.", "The states at the Fermi level are averaged over about 0.1 eV.", "Our list of phases has no other structure of this formula, so none was compared."], "structure": {"cell": {"a": 4.529, "c": 3.823}, "sites": [["Sc", "2e", 0, 0.5, 0.5], ["Ru", "1a", 0, 0, 0], ["Pd", "1c", 0.5, 0.5, 0], ["C", "1b", 0, 0, 0.5]], "relaxed_in": "r²SCAN", "before_relaxation": {"source": "a calculated one from the Alexandria database", "space_group": "P4/mmm", "cell": {"a": 4.56, "c": 3.844}, "sites": [["Sc", "2e", 0, 0.5, 0.5], ["Ru", "1a", 0, 0, 0], ["Pd", "1c", 0.5, 0.5, 0], ["C", "1b", 0, 0, 0.5]]}}, "values": {"formation_energy_eV_per_atom": -0.613, "energy_above_hull_meV_per_atom": 100, "cohesive_energy_eV_per_atom": 5.83, "band_gap_eV": 0.0, "states_at_fermi_level_per_eV_per_atom": 0.48, "unenhanced_sommerfeld_coefficient_mJ_per_K2_per_mol_of_atoms": 1.14, "density_g_per_cm3": 6.55, "volume_Å3_per_atom": 15.68, "magnetic_order": "none", "dimensions_of_bonding": 3, "is_polar": false, "nearest_neighbours_Å": {"Ru–C": 1.91, "Sc–C": 2.26, "Sc–Pd": 2.96}, "neighbours": {"Sc": "2 C at 2.26 Å (180° apart), 4 Ru at 2.96 Å, 4 Pd at 2.96 Å and 4 Sc at 3.20 Å", "Ru": "2 C at 1.91 Å (180° apart), 8 Sc at 2.96 Å and 4 Pd at 3.20 Å", "Pd": "8 Sc at 2.96 Å and 4 Ru at 3.20 Å [cuboctahedron]", "C": "2 Ru at 1.91 Å (180° apart) and 4 Sc at 2.26 Å [CRu₂Sc₄ octahedron]"}, "shortest_distances_of_other_pairs_Å": {"Ru–Ru": 3.82, "Pd–Pd": 3.82}, "lowest_mixture_of_other_formulas": [{"formula": "Sc2RuPd", "space_group": "P4/mmm", "share_of_atoms": 0.414, "formation_energy_eV_per_atom": -0.845, "structure_is_from": "OQMD"}, {"formula": "Sc3RuC4", "space_group": "C2/m", "share_of_atoms": 0.366, "formation_energy_eV_per_atom": -0.589, "structure_is_from": "the Materials Project"}, {"formula": "Sc2Pd5", "space_group": "Pnma", "share_of_atoms": 0.135, "formation_energy_eV_per_atom": -0.899, "structure_is_by_analogy": true}, {"formula": "ScRu3C", "space_group": "Pm-3m", "share_of_atoms": 0.084, "formation_energy_eV_per_atom": -0.305, "structure_is_from": "the Materials Project"}], "energy_above_that_mixture_meV_per_atom": 100}, "notes_on_the_results": {"notes": ["The formation energy is relative to hcp Sc (ferromagnetic in r²SCAN, unlike the real metal; the moments lower that metal by about 40 meV per Sc atom), hcp Ru, fcc Pd (ferromagnetic in r²SCAN, unlike the real metal; the moments lower that metal by about 10 meV per Pd atom) and graphite.", "No lower state came from starting with parallel or opposed spins."]}, "run_times": {"relaxation_and_ground_state": ["The learned potential PET-MAD, first guess at the structure, which DFT may not use (5 atoms): 12 s on 4 vCPUs (AMD EPYC).", "r²SCAN single point, 10 runs: from 9 s (5 atoms, 384 k-points, light settings) to 26 s (10 atoms, 192 k-points, spin-polarised, light settings) on 4 vCPUs (Intel Xeon), summing to 2.8 min.", "r²SCAN relaxation (5 atoms, 448 k-points, 5 steps): 16 s on 4 vCPUs (Intel Xeon).", "r²SCAN single point with band energies (5 atoms, 504 k-points, bands at 237 k-points): 15 s on 4 vCPUs (Intel Xeon).", "Together these used 14 vCPU-minutes."]}}